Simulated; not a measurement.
{"formula": "Co3In2S2", "space_group": "R-3m", "property": "magnetic ground state among collinear orders", "method": {"name": "r²SCAN", "program": "dft", "known_error": "On metals of V to Ni other than oxides and halides in our tests, it told rightly whether a magnet has a net moment or is an antiferromagnet in 82 of 96, made strong magnets' net moments 14% too large on average, and gave moments to 13 of 22 that have no magnetic order. Its competing phases and elements may have used one too. Put on one zero, their energies agreed within 0.13 meV per atom in nine of ten, but about one magnetic run in fifty ended in another state."}, "notes": ["The moments are spins alone, and a site's is that within a sphere whose radius is about 0.4 of its atom's shortest bond.", "r²SCAN can give a metal moments that are too large, or that the real one lacks, and can choose the wrong order.", "r²SCAN puts the magnetic metals Cr, Fe and Co too low in energy beside many of their compounds, so this crystal's energy above the hull may be too high."], "caution": "Some of these results are doubtful; see the notes after them.", "values": {"magnetic_order": "antiferromagnetic", "kind_of_order_is_decided_in_this_method": true, "net_moment_μB_per_formula_unit": 0.0, "site_moments_μB": {"Co": [0.96, -0.96, 0.77, -0.77]}, "list_of_orders": [{"order": "the ground state's order (spins opposed in 2/3 of the Co–Co pairs at 2.65 Å and 1/3 at 4.85 Å)", "energy_meV_per_magnetic_atom": -3.6}, {"order": "parallel spins (1.2 μB on Co)", "energy_meV_per_magnetic_atom": 0}, {"order": "spins opposed in none of the Co–Co pairs at 2.65 Å and all at 4.85 Å (1.2 μB on Co)", "energy_meV_per_magnetic_atom": 3.5}, {"order": "spins opposed in 2/3 of the Co–Co pairs at 2.65 Å and 2/3 at 4.85 Å", "energy_meV_per_magnetic_atom": 4.1}]}, "structure": {"cell": {"a": 5.302, "c": 13.696}, "sites": [["Co", "9d", 0.5, 0, 0.5], ["In", "3a", 0, 0, 0], ["In", "3b", 0, 0, 0.5], ["S", "6c", 0, 0, 0.2779]], "relaxed_in": "r²SCAN", "starting_structure": "a measured one from the Crystallography Open Database"}, "ground_state": {"method": "r²SCAN", "program": "dft", "energy_above_hull_meV_per_atom": 74}, "notes_on_the_results": {"notes": ["By their coarse meshes of k-points, the list's energies can be several meV off.", "Spins are opposed in 2/3 of the Co–Co pairs at 2.65 Å.", "This is the lowest state found from ten collinear starts. The list's distances and energies, per Co, are from rougher runs with fewer k-points, on the structure relaxed from parallel spins. With the two compared states relaxed and with the full k-points, this state lies 7.9 meV per Co below parallel spins. The list leaves out further states, from +33 up.", "In its magnetic order, a distortion strains the crystal by up to 0.6% and shifts atoms by up to 0.03 Å, which is averaged out in the structure that is given.", "The ground state's bands, in r²SCAN, touch or overlap only slightly, and that functional can close a real gap."]}}